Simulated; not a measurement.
{"formula": "YMgInS4", "space_group": "Imma", "property": "Bader charges", "method": {"name": "r²SCAN, with Bader's analysis of the density", "program": "our DFT code", "known_error": "In our tests on over 100 crystals, our DFT code's and VASP's mean charges of an element differed by 0.01 e in the median, and by about 0.3 e at most, in perchlorates, where our DFT code's match a calculation with all the electrons."}, "notes": ["A Bader charge is not an oxidation state: in a salt it's usually smaller, and in an alloy it also counts how the atoms share the space.", "Our own script averages the atoms' charges, and gives any maximum of the density on a bond between two like atoms of a non-metal or metalloid to those atoms.", "The remaining notes are on the crystal's structure and ground state.", "The gap in r²SCAN is typically 20 to 30% too narrow, by our tests."], "values": {"mean_charges_e": {"Y": 2.05, "Mg": 1.71, "In": 1.41, "S": -1.29}, "mean_basin_volumes_Å3": {"Y": 14.1, "Mg": 5.8, "In": 19.4, "S": 31.1}}, "structure": {"cell": {"a": 7.718, "b": 7.772, "c": 10.917}, "sites": [["Y", "4a", 0, 0, 0], ["Mg", "4c", 0.25, 0.25, 0.25], ["In", "4e", 0, 0.25, 0.6317], ["S", "8h", 0, 0.0213, 0.2485], ["S", "8i", 0.2446, 0.25, 0.0089]], "relaxed_in": "r²SCAN", "starting_structure": "a calculated one from the Alexandria database"}, "ground_state": {"method": "r²SCAN", "program": "our DFT code", "energy_above_hull_meV_per_atom": 28, "magnetic_order": "none"}, "run_times": {"this_property": ["Our DFT code, r²SCAN single point with Bader charges (14 atoms, 5×5×5 k-mesh): 20 s on 4 vCPUs (AMD EPYC)."]}}